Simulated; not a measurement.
{"formula": "CuGa2Se3Br", "space_group": "Cm", "property": "effective masses", "method": {"name": "r²SCAN+rVV10 without spin–orbit coupling or phonons, as the bare bands' conductivity masses, averaged over each edge's carriers at 300 K", "program": "The DFT code and BoltzTraP2 26.3.1"}, "notes": ["A carrier's mass is the harmonic mean over directions.", "The distance to the next band is the least at one k-point, among the states within 0.1 eV of the edge.", "Coordinates of k are in the reciprocal axes of the conventional cell.", "The remaining notes are on the crystal's structure and ground state.", "r²SCAN binds monovalent Cu in halides too weakly against divalent Cu and the metal, by 0.3 to 0.5 eV for each Cu atom in our tests against measurement. So it makes the real CuCl, CuBr and CuI unstable, and halides with less Cu too stable.", "r²SCAN+rVV10 puts Cu's and Ag's filled d levels too high, so such a compound's gap is typically 0.6 to 1.1 eV too narrow, and can close."], "caution": "Some of these results are doubtful; see the notes after them.", "structure": {"cell": {"a": 12.858, "b": 3.858, "c": 6.876, "beta": 99.02}, "sites": [["Cu", "2a", 0, 0, 0], ["Ga", "2a", 0.2553, 0, 0.7363], ["Ga", "2a", 0.5007, 0, 0.4901], ["Se", "2a", 0.4439, 0, 0.8102], ["Se", "2a", 0.6943, 0, 0.5326], ["Se", "2a", 0.9355, 0, 0.3022], ["Br", "2a", 0.196, 0, 0.0443]], "relaxed_in": "r²SCAN+rVV10", "starting_structure": "a calculated one, made by putting other elements into a structure from the Materials Project or the Crystallography Open Database and relaxing it with the learned potential PET-OMat"}, "values": {"electron_mass_mₑ": 0.21, "electron_masses_by_direction_mₑ": {"along b": 0.16, "at 15° from c": 0.23, "at 15° from the normal to the bc plane": 0.27}, "electron_density_of_states_mass_mₑ": 0.2, "effective_density_of_conduction_states_at_300_K_per_cm3": 2.3e+18, "conduction_bottom_at": "Γ", "distance_to_the_next_conduction_band_eV": 0.44, "hole_mass_mₑ": 0.78, "hole_masses_by_direction_mₑ": {"along b": 0.31, "at 2° from c": 1.6, "at 2° from the normal to the bc plane": 34}, "hole_density_of_states_mass_mₑ": 2.3, "effective_density_of_valence_states_at_300_K_per_cm3": 8.8e+19, "valence_top_at": "zone-boundary point k = (1, 0, 0)", "distance_to_the_next_valence_band_eV": 0.25}, "ground_state": {"method": "r²SCAN+rVV10", "program": "dft", "energy_above_hull_meV_per_atom": 25, "magnetic_order": "none"}, "notes_on_the_results": {"notes": ["HSE06 puts the valence top at Γ, so the holes' masses may differ from these.", "The gap of these bands, 0.84 eV, is well under HSE06's with spin–orbit coupling, 1.66, so a light band's mass is probably too light."], "on_the_method": {"known_error": "These bands' gap is far from HSE06's, which our tests don't cover, and a light band's mass can then be off by a factor of two or more."}}, "run_times": {"this_property": ["r²SCAN+rVV10 single point with band energies, 5 runs (7 atoms, 128 k-points): from 5 s (bands at 91 k-points) to 21 s (bands at 320 k-points) on 16 vCPUs, summing to 69 s.", "BoltzTraP2, band interpolation and Boltzmann transport (7 atoms, 4 bands, 519 irreducible k-points): 8 s on 4 vCPUs (AMD EPYC).", "Together these used 19 vCPU-minutes."]}}